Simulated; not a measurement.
{"material": "amorphous GaTaO₄ on GaN", "family": "amorphous insulators on GaN and silicon carbide", "design": {"channel": "GaN", "host": "Ta", "guest": "Ga", "share": 0.5, "nitrogen": 0}, "what": "one periodic stack of amorphous GaTaO₄ and GaN(0001), with two interfaces", "formula": "Ga139Ta19H18N120O85", "method": "Quenched from the melt with the learned potential PET-MAD, and partly relaxed in r²SCAN with the channel's inner planes held. The barriers use this stack's line-up, HSE06 edges for the channel, and dielectric-dependent PBE0 edges for the vibrating glass. The channel is two mirrored halves, whose backs are capped with hydrogen and face each other across a gap.", "check_against_measurements": {"summary": "Barriers for holes were compared with 18 photoemission values from three groups, mostly of simple oxides on GaN. A change of insulator within one group's values was 0.63 eV off, against 1.03 eV for predicting no change, but among the metal oxides alone it was hardly better than predicting no change. Barriers for electrons failed the same check (1.6 eV off, no better than no change), and oxynitrides, the interface's own dipole and the other properties are unchecked.", "properties": {"barrier for holes": {"bar": "missed, with an error in a change of 0.63 eV, where 0.5 was allowed and predicting no change gives 1.03", "least_change_taken_as_resolved": "0.65 eV"}}, "failed": {"barrier for electrons": "an error in a change of 1.63 eV, against a bar of 0.50 and 1.60 for predicting no change"}}, "known_limit": "Against 12 measured cases on GaN and SiC, ten of this method's conduction edges were within about 0.8 eV, as often high as low. MgO's was about 3 eV too low, and that of an oxide of Al and Ti 1.5 eV too high. So a change in the barrier for electrons between insulators was no better than predicting none.", "caveats": ["By our own rule, a cell is partly crystallised if its cations' strongest Bragg peak is over half a perfect crystal's. Glassy ones have 0.15 to 0.4 of it, and some lie between.", "The hybrid's gaps of these glasses can miss those of real films by about 2 eV either way. Silica's is 9.9 eV against a measured 8.9 (Afanas'ev and Stesmans, 2000), and MgO's barriers on GaN are 2.3 eV for holes and 0.1 for electrons, against a measured 1.2 and 2.8 (Supardan and colleagues, 2019)."], "against_photoemission": "This very pair wasn't compared. In the check's Ga₂O₃ on GaN, the insulator's conduction edge over the channel's valence edge is 0.38 eV below one group's measured value, and the barrier for holes is within 0.1 eV of one group's measured value. In the check's Ta₂O₅ on GaN, the insulator's conduction edge over the channel's valence edge is 0.78 eV above one group's measured value, and the barrier for holes is 0.44 eV above one group's measured value. This design may miss by another amount.", "quench_ps": 14.1, "partly_crystallised": false, "strongest_bragg_peak_of_the_cations": 0.268, "barriers_ev": {"electrons": 1.772, "holes": 1.175}, "r2scan_gap_at_one_k_point_ev": 2.282, "largest_force_left_ev_angstrom": 0.106, "structure_from_learned_potential": {"lattice_angstrom": [[9.567, 5.524, 0.0], [-9.567, 5.524, 0.0], [0.0, 0.0, 46.785]], "sites_fractional": [["Ga", 0.0033, 0.5036, 0.5981], ["Ga", 0.1646, 0.8364, 0.6011], ["Ga", 0.9933, 0.997, 0.5965], ["Ga", 0.1632, 0.3285, 0.6], ["Ga", 0.3354, 0.6697, 0.5993], ["Ga", 0.3364, 0.1725, 0.5998], ["Ga", 0.5, 0.5039, 0.6001], ["Ga", 0.6698, 0.8393, 0.6036], ["Ga", 0.5021, 0.0063, 0.5996], ["Ga", 0.6664, 0.3366, 0.5978], ["Ga", 0.8356, 0.6691, 0.5991], ["Ga", 0.8309, 0.1713, 0.5981], ["N", 0.1701, 0.6726, 0.5865], ["N", 0.3313, 0.002, 0.5872], ["N", 0.1647, 0.1638, 0.5859], ["N", 0.3302, 0.4991, 0.5868], ["N", 0.5018, 0.8373, 0.587], ["N", 0.5007, 0.3392, 0.5852], ["N", 0.6681, 0.6717, 0.5872], ["N", 0.8281, 0.0032, 0.5857], ["N", 0.6657, 0.171, 0.5843], ["N", 0.8362, 0.502, 0.5854], ["N", 0.002, 0.8332, 0.5845], ["N", 0.0021, 0.3364, 0.5855], ["Ga", 0.1675, 0.6681, 0.5444], ["Ga", 0.3328, 1.0, 0.5449], ["Ga", 0.1668, 0.1664, 0.5441], ["Ga", 0.3329, 0.4996, 0.5446], ["Ga", 0.5012, 0.8343, 0.545], ["Ga", 0.5001, 0.3342, 0.5439], ["Ga", 0.6669, 0.6679, 0.545], ["Ga", 0.8312, 0.9997, 0.5441], ["Ga", 0.6664, 0.1671, 0.5435], ["Ga", 0.8336, 0.5002, 0.5439], ["Ga", 0.0007, 0.8326, 0.5436], ["Ga", 0.0004, 0.3335, 0.544], ["N", 0.0, 0.5, 0.5305], ["N", 0.1667, 0.8333, 0.5305], ["N", 0.0, 0.0, 0.5305], ["N", 0.1667, 0.3333, 0.5305], ["N", 0.3333, 0.6667, 0.5305], ["N", 0.3333, 0.1667, 0.5305], ["N", 0.5, 0.5, 0.5305], ["N", 0.6667, 0.8333, 0.5305], ["N", 0.5, 0.0, 0.5305], ["N", 0.6667, 0.3333, 0.5305], ["N", 0.8333, 0.6667, 0.5305], ["N", 0.8333, 0.1667, 0.5305], ["Ga", 0.0, 0.5, 0.4887], ["Ga", 0.1667, 0.8333, 0.4887], ["Ga", 0.0, 0.0, 0.4887], ["Ga", 0.1667, 0.3333, 0.4887], ["Ga", 0.3333, 0.6667, 0.4887], ["Ga", 0.3333, 0.1667, 0.4887], ["Ga", 0.5, 0.5, 0.4887], ["Ga", 0.6667, 0.8333, 0.4887], ["Ga", 0.5, 0.0, 0.4887], ["Ga", 0.6667, 0.3333, 0.4887], ["Ga", 0.8333, 0.6667, 0.4887], ["Ga", 0.8333, 0.1667, 0.4887], ["N", 0.1667, 0.6667, 0.475], ["N", 0.3333, 1.0, 0.475], ["N", 0.1667, 0.1667, 0.475], ["N", 0.3333, 0.5, 0.475], ["N", 0.5, 0.8333, 0.475], ["N", 0.5, 0.3333, 0.475], ["N", 0.6667, 0.6667, 0.475], ["N", 0.8333, 1.0, 0.475], ["N", 0.6667, 0.1667, 0.475], ["N", 0.8333, 0.5, 0.475], ["N", 0.0, 0.8333, 0.475], ["N", 1.0, 0.3333, 0.475], ["Ga", 0.1667, 0.6667, 0.4332], ["Ga", 0.3333, 1.0, 0.4332], ["Ga", 0.1667, 0.1667, 0.4332], ["Ga", 0.3333, 0.5, 0.4332], ["Ga", 0.5, 0.8333, 0.4332], ["Ga", 0.5, 0.3333, 0.4332], ["Ga", 0.6667, 0.6667, 0.4332], ["Ga", 0.8333, 1.0, 0.4332], ["Ga", 0.6667, 0.1667, 0.4332], ["Ga", 0.8333, 0.5, 0.4332], ["Ga", 0.0, 0.8333, 0.4332], ["Ga", 1.0, 0.3333, 0.4332], ["N", 0.0, 0.5, 0.4195], ["N", 0.1667, 0.8333, 0.4195], ["N", 0.0, 0.0, 0.4195], ["N", 0.1667, 0.3333, 0.4195], ["N", 0.3333, 0.6667, 0.4195], ["N", 0.3333, 0.1667, 0.4195], ["N", 0.5, 0.5, 0.4195], ["N", 0.6667, 0.8333, 0.4195], ["N", 0.5, 0.0, 0.4195], ["N", 0.6667, 0.3333, 0.4195], ["N", 0.8333, 0.6667, 0.4195], ["N", 0.8333, 0.1667, 0.4195], ["Ga", 0.0, 0.5, 0.3777], ["Ga", 0.1667, 0.8333, 0.3777], ["Ga", 0.0, 0.0, 0.3777], ["Ga", 0.1667, 0.3333, 0.3777], ["Ga", 0.3333, 0.6667, 0.3777], ["Ga", 0.3333, 0.1667, 0.3777], ["Ga", 0.5, 0.5, 0.3777], ["Ga", 0.6667, 0.8333, 0.3777], ["Ga", 0.5, 0.0, 0.3777], ["Ga", 0.6667, 0.3333, 0.3777], ["Ga", 0.8333, 0.6667, 0.3777], ["Ga", 0.8333, 0.1667, 0.3777], ["N", 0.1667, 0.6667, 0.364], ["N", 0.3333, 1.0, 0.364], ["N", 0.1667, 0.1667, 0.364], ["N", 0.3333, 0.5, 0.364], ["N", 0.5, 0.8333, 0.364], ["N", 0.5, 0.3333, 0.364], ["N", 0.6667, 0.6667, 0.364], ["N", 0.8333, 1.0, 0.364], ["N", 0.6667, 0.1667, 0.364], ["N", 0.8333, 0.5, 0.364], ["N", 0.0, 0.8333, 0.364], ["N", 1.0, 0.3333, 0.364], ["H", 0.3333, 1.0, 0.3422], ["H", 0.1667, 0.1667, 0.3422], ["H", 0.3333, 0.5, 0.3422], ["H", 0.5, 0.8333, 0.3422], ["H", 0.6667, 0.6667, 0.3422], ["H", 0.6667, 0.1667, 0.3422], ["H", 0.8333, 0.5, 0.3422], ["H", 0.0, 0.8333, 0.3422], ["H", 1.0, 0.3333, 0.3422], ["Ga", 0.9994, 0.5031, 0.0], ["Ga", 0.1703, 0.8342, 0.9996], ["Ga", 0.9972, 0.9925, 0.9989], ["Ga", 0.1654, 0.336, 0.9959], ["Ga", 0.3308, 0.6648, 0.0008], ["Ga", 0.3319, 0.167, 0.0035], ["Ga", 0.4994, 0.4961, 0.0047], ["Ga", 0.6625, 0.8288, 0.0009], ["Ga", 0.4998, 0.9988, 0.0003], ["Ga", 0.6684, 0.3319, 0.0015], ["Ga", 0.83, 0.6646, 0.001], ["Ga", 0.8373, 0.1659, 0.9993], ["N", 0.1653, 0.6672, 0.0143], ["N", 0.3332, 0.9993, 0.0148], ["N", 0.1604, 0.1676, 0.0118], ["N", 0.3284, 0.4955, 0.0136], ["N", 0.4974, 0.8319, 0.0138], ["N", 0.5016, 0.3294, 0.0156], ["N", 0.6664, 0.666, 0.0157], ["N", 0.8324, 0.996, 0.0129], ["N", 0.6699, 0.1639, 0.0133], ["N", 0.8336, 0.5004, 0.0147], ["N", 0.001, 0.8295, 0.0136], ["N", 0.0027, 0.3368, 0.0124], ["Ga", 0.1662, 0.667, 0.0555], ["Ga", 0.3331, 0.9989, 0.0559], ["Ga", 0.1646, 0.1672, 0.0547], ["Ga", 0.3311, 0.4988, 0.0555], ["Ga", 0.4997, 0.8332, 0.0555], ["Ga", 0.5009, 0.3327, 0.0567], ["Ga", 0.6677, 0.6674, 0.0565], ["Ga", 0.8334, 0.9995, 0.055], ["Ga", 0.6674, 0.166, 0.0553], ["Ga", 0.834, 0.5005, 0.0558], ["Ga", 0.0005, 0.8327, 0.0553], ["Ga", 0.0011, 0.3344, 0.0547], ["N", 0.0, 0.5, 0.0692], ["N", 0.1667, 0.8333, 0.0692], ["N", 0.0, 0.0, 0.0692], ["N", 0.1667, 0.3333, 0.0692], ["N", 0.3333, 0.6667, 0.0692], ["N", 0.3333, 0.1667, 0.0692], ["N", 0.5, 0.5, 0.0692], ["N", 0.6667, 0.8333, 0.0692], ["N", 0.5, 0.0, 0.0692], ["N", 0.6667, 0.3333, 0.0692], ["N", 0.8333, 0.6667, 0.0692], ["N", 0.8333, 0.1667, 0.0692], ["Ga", 0.0, 0.5, 0.111], ["Ga", 0.1667, 0.8333, 0.111], ["Ga", 0.0, 0.0, 0.111], ["Ga", 0.1667, 0.3333, 0.111], ["Ga", 0.3333, 0.6667, 0.111], ["Ga", 0.3333, 0.1667, 0.111], ["Ga", 0.5, 0.5, 0.111], ["Ga", 0.6667, 0.8333, 0.111], ["Ga", 0.5, 0.0, 0.111], ["Ga", 0.6667, 0.3333, 0.111], ["Ga", 0.8333, 0.6667, 0.111], ["Ga", 0.8333, 0.1667, 0.111], ["N", 0.1667, 0.6667, 0.1247], ["N", 0.3333, 1.0, 0.1247], ["N", 0.1667, 0.1667, 0.1247], ["N", 0.3333, 0.5, 0.1247], ["N", 0.5, 0.8333, 0.1247], ["N", 0.5, 0.3333, 0.1247], ["N", 0.6667, 0.6667, 0.1247], ["N", 0.8333, 1.0, 0.1247], ["N", 0.6667, 0.1667, 0.1247], ["N", 0.8333, 0.5, 0.1247], ["N", 0.0, 0.8333, 0.1247], ["N", 1.0, 0.3333, 0.1247], ["Ga", 0.1667, 0.6667, 0.1665], ["Ga", 0.3333, 1.0, 0.1665], ["Ga", 0.1667, 0.1667, 0.1665], ["Ga", 0.3333, 0.5, 0.1665], ["Ga", 0.5, 0.8333, 0.1665], ["Ga", 0.5, 0.3333, 0.1665], ["Ga", 0.6667, 0.6667, 0.1665], ["Ga", 0.8333, 1.0, 0.1665], ["Ga", 0.6667, 0.1667, 0.1665], ["Ga", 0.8333, 0.5, 0.1665], ["Ga", 0.0, 0.8333, 0.1665], ["Ga", 1.0, 0.3333, 0.1665], ["N", 0.0, 0.5, 0.1802], ["N", 0.1667, 0.8333, 0.1802], ["N", 0.0, 0.0, 0.1802], ["N", 0.1667, 0.3333, 0.1802], ["N", 0.3333, 0.6667, 0.1802], ["N", 0.3333, 0.1667, 0.1802], ["N", 0.5, 0.5, 0.1802], ["N", 0.6667, 0.8333, 0.1802], ["N", 0.5, 0.0, 0.1802], ["N", 0.6667, 0.3333, 0.1802], ["N", 0.8333, 0.6667, 0.1802], ["N", 0.8333, 0.1667, 0.1802], ["Ga", 0.0, 0.5, 0.2221], ["Ga", 0.1667, 0.8333, 0.2221], ["Ga", 0.0, 0.0, 0.2221], ["Ga", 0.1667, 0.3333, 0.2221], ["Ga", 0.3333, 0.6667, 0.2221], ["Ga", 0.3333, 0.1667, 0.2221], ["Ga", 0.5, 0.5, 0.2221], ["Ga", 0.6667, 0.8333, 0.2221], ["Ga", 0.5, 0.0, 0.2221], ["Ga", 0.6667, 0.3333, 0.2221], ["Ga", 0.8333, 0.6667, 0.2221], ["Ga", 0.8333, 0.1667, 0.2221], ["N", 0.1667, 0.6667, 0.2357], ["N", 0.3333, 1.0, 0.2357], ["N", 0.1667, 0.1667, 0.2357], ["N", 0.3333, 0.5, 0.2357], ["N", 0.5, 0.8333, 0.2357], ["N", 0.5, 0.3333, 0.2357], ["N", 0.6667, 0.6667, 0.2357], ["N", 0.8333, 1.0, 0.2357], ["N", 0.6667, 0.1667, 0.2357], ["N", 0.8333, 0.5, 0.2357], ["N", 0.0, 0.8333, 0.2357], ["N", 1.0, 0.3333, 0.2357], ["H", 0.3333, 1.0, 0.2575], ["H", 0.1667, 0.1667, 0.2575], ["H", 0.3333, 0.5, 0.2575], ["H", 0.5, 0.8333, 0.2575], ["H", 0.6667, 0.6667, 0.2575], ["H", 0.6667, 0.1667, 0.2575], ["H", 0.8333, 0.5, 0.2575], ["H", 0.0, 0.8333, 0.2575], ["H", 1.0, 0.3333, 0.2575], ["O", 0.6334, 0.7863, 0.9627], ["O", 0.0286, 0.5108, 0.6386], ["Ta", 0.7085, 0.6873, 0.7853], ["O", 0.8072, 0.5888, 0.7894], ["O", 0.1089, 0.0286, 0.6722], ["Ta", 0.5214, 0.2059, 0.8408], ["Ga", 0.6374, 0.9211, 0.7616], ["O", 0.1214, 0.077, 0.8446], ["O", 0.6077, 0.1123, 0.8155], ["O", 0.969, 0.5245, 0.8557], ["Ta", 0.9924, 0.2123, 0.9278], ["O", 0.6759, 0.5092, 0.6804], ["O", 0.497, 0.4878, 0.9661], ["O", 0.2685, 0.7549, 0.8533], ["Ta", 0.6573, 0.1763, 0.6641], ["Ta", 0.3724, 0.0563, 0.9412], ["Ga", 0.9089, 0.1059, 0.7467], ["Ga", 0.8237, 0.5045, 0.6602], ["O", 0.4118, 0.5782, 0.8606], ["O", 0.0198, 0.0563, 0.7288], ["O", 0.333, 0.6689, 0.6401], ["O", 0.8929, 0.1702, 0.9621], ["O", 0.303, 0.5162, 0.7345], ["O", 0.3295, 0.1601, 0.9645], ["O", 0.6804, 0.0434, 0.6825], ["O", 0.0659, 0.6088, 0.7989], ["Ga", 0.5128, 0.3664, 0.6599], ["O", 0.9242, 0.9193, 0.6319], ["Ta", 0.9934, 0.8657, 0.9254], ["O", 0.0924, 0.3581, 0.6877], ["O", 0.3006, 0.0603, 0.7148], ["O", 0.5414, 0.2326, 0.7492], ["Ta", 0.9746, 0.8485, 0.6622], ["O", 0.7424, 0.9721, 0.7289], ["Ga", 0.4887, 0.6188, 0.7311], ["O", 0.8639, 0.6606, 0.6377], ["O", 0.2907, 0.6421, 0.9627], ["O", 0.4904, 0.0108, 0.9612], ["O", 0.6401, 0.8253, 0.6425], ["O", 0.5336, 0.2911, 0.8065], ["O", 0.1198, 0.2827, 0.6386], ["Ga", 0.0856, 0.7044, 0.7158], ["O", 0.0184, 0.3272, 0.8964], ["Ta", 0.8946, 0.8382, 0.8472], ["Ga", 0.4916, 0.6672, 0.6565], ["Ga", 0.2926, 0.5251, 0.9343], ["O", 0.3606, 0.0438, 0.8198], ["O", 0.01, 0.2966, 0.745], ["O", 0.2017, 0.9773, 0.9155], ["O", 0.7824, 0.7408, 0.7458], ["Ta", 0.1986, 0.0978, 0.8818], ["O", 0.8348, 0.3371, 0.7848], ["O", 0.4625, 0.5815, 0.9181], ["O", 0.0038, 0.8865, 0.8826], ["Ta", 0.4217, 0.2462, 0.7209], ["O", 0.7444, 0.6732, 0.8571], ["O", 0.8028, 0.0592, 0.7808], ["O", 0.6647, 0.3558, 0.6372], ["O", 0.6895, 0.2605, 0.8628], ["Ga", 0.5444, 0.548, 0.8474], ["O", 0.0455, 0.8141, 0.8296], ["O", 0.7935, 0.0924, 0.911], ["O", 0.5306, 0.3807, 0.8604], ["O", 0.5333, 0.7182, 0.6957], ["Ga", 0.1797, 0.6749, 0.6553], ["Ta", 0.4784, 0.1076, 0.7814], ["Ga", 0.4946, 0.3474, 0.8994], ["Ta", 0.8861, 0.3476, 0.8697], ["O", 0.8339, 0.3921, 0.9085], ["O", 0.2291, 0.6197, 0.9101], ["O", 0.7849, 0.8091, 0.9165], ["O", 0.3533, 0.2223, 0.6375], ["O", 0.5322, 0.8432, 0.89], ["O", 0.1637, 0.3509, 0.9519], ["O", 0.5446, 0.2307, 0.6857], ["Ta", 0.7609, 0.6193, 0.7154], ["O", 0.8385, 0.3578, 0.6767], ["O", 0.7936, 0.6431, 0.9614], ["O", 0.8108, 0.9504, 0.8606], ["O", 0.9941, 0.94, 0.961], ["O", 0.0735, 0.8296, 0.7367], ["O", 0.8254, 0.2026, 0.6365], ["Ta", 0.1244, 0.4476, 0.7226], ["O", 0.1447, 0.8153, 0.6421], ["O", 0.2945, 0.0049, 0.7705], ["O", 0.9466, 0.6744, 0.6883], ["O", 0.5626, 0.5698, 0.8087], ["Ga", 0.2139, 0.2148, 0.6619], ["O", 0.5636, 0.7294, 0.7642], ["Ta", 0.9183, 0.5182, 0.774], ["O", 0.5275, 0.0594, 0.6369], ["Ga", 0.3556, 0.6912, 0.8759], ["O", 0.3617, 0.1101, 0.869], ["O", 0.8241, 0.5218, 0.7359], ["O", 0.9019, 0.245, 0.8391], ["Ga", 0.7946, 0.1809, 0.8072], ["O", 0.8153, 0.8371, 0.8088], ["O", 0.2027, 0.846, 0.9596], ["Ga", 0.9848, 0.3343, 0.656], ["Ta", 0.6165, 0.6321, 0.9423], ["O", 0.5648, 0.5039, 0.7287], ["O", 0.8221, 0.8159, 0.688], ["O", 0.062, 0.5634, 0.7421], ["Ga", 0.1771, 0.9986, 0.8137], ["O", 0.9944, 0.5299, 0.9602], ["O", 0.3616, 0.3252, 0.6871], ["O", 0.0395, 0.0835, 0.9137], ["O", 0.3, 0.2793, 0.8975], ["Ga", 0.1056, 0.6788, 0.8356], ["Ta", 0.7194, 0.9185, 0.8953], ["Ga", 0.7036, 0.895, 0.6918], ["O", 0.0836, 0.0196, 0.784], ["Ga", 0.1562, 0.6767, 0.9413], ["O", 0.5102, 0.97, 0.766], ["Ta", 0.8159, 0.4898, 0.9376], ["Ta", 0.1527, 0.0239, 0.7463], ["O", 0.6545, 0.4967, 0.9177], ["O", 0.4936, 0.1959, 0.9172], ["O", 0.1848, 0.6465, 0.6939], ["O", 0.4898, 0.512, 0.6401], ["O", 0.7062, 0.3516, 0.9631], ["O", 0.2901, 0.2375, 0.7463], ["O", 0.9857, 0.6909, 0.9232]]}, "structure_after_r2scan": {"lattice_angstrom": [[9.567, 5.524, 0.0], [-9.567, 5.524, 0.0], [0.0, 0.0, 46.785]], "sites_fractional": [["Ga", 0.0049, 0.5018, 0.5981], ["Ga", 0.1664, 0.8347, 0.601], ["Ga", 0.9952, 0.9959, 0.5968], ["Ga", 0.1648, 0.3274, 0.6001], ["Ga", 0.3374, 0.6685, 0.5994], ["Ga", 0.3378, 0.1716, 0.5998], ["Ga", 0.5016, 0.5025, 0.5999], ["Ga", 0.6711, 0.8375, 0.6033], ["Ga", 0.5039, 0.0054, 0.5998], ["Ga", 0.668, 0.3354, 0.5977], ["Ga", 0.8373, 0.668, 0.5991], ["Ga", 0.8321, 0.1697, 0.5982], ["N", 0.1717, 0.6712, 0.5865], ["N", 0.3331, 0.0011, 0.5873], ["N", 0.1662, 0.163, 0.5859], ["N", 0.3317, 0.4981, 0.5868], ["N", 0.5032, 0.8364, 0.587], ["N", 0.5023, 0.3381, 0.5852], ["N", 0.6698, 0.6704, 0.587], ["N", 0.83, 0.0018, 0.5858], ["N", 0.6673, 0.1699, 0.5844], ["N", 0.8378, 0.5009, 0.5854], ["N", 0.0039, 0.8321, 0.5846], ["N", 0.0033, 0.3346, 0.5855], ["Ga", 0.1678, 0.6681, 0.5444], ["Ga", 0.333, 0.9999, 0.545], ["Ga", 0.1669, 0.1664, 0.5442], ["Ga", 0.3329, 0.4995, 0.5446], ["Ga", 0.5013, 0.8343, 0.545], ["Ga", 0.5002, 0.3343, 0.544], ["Ga", 0.6672, 0.6678, 0.545], ["Ga", 0.8315, 0.9995, 0.5442], ["Ga", 0.6666, 0.167, 0.5436], ["Ga", 0.8339, 0.5002, 0.5439], ["Ga", 0.0009, 0.8326, 0.5437], ["Ga", 0.0006, 0.3333, 0.544], ["N", 0.0, 0.5, 0.5305], ["N", 0.1667, 0.8333, 0.5305], ["N", 0.0, 0.0, 0.5305], ["N", 0.1667, 0.3333, 0.5305], ["N", 0.3333, 0.6667, 0.5305], ["N", 0.3333, 0.1667, 0.5305], ["N", 0.5, 0.5, 0.5305], ["N", 0.6667, 0.8333, 0.5305], ["N", 0.5, 0.0, 0.5305], ["N", 0.6667, 0.3333, 0.5305], ["N", 0.8333, 0.6667, 0.5305], ["N", 0.8333, 0.1667, 0.5305], ["Ga", 0.0, 0.5, 0.4887], ["Ga", 0.1667, 0.8333, 0.4887], ["Ga", 0.0, 0.0, 0.4887], ["Ga", 0.1667, 0.3333, 0.4887], ["Ga", 0.3333, 0.6667, 0.4887], ["Ga", 0.3333, 0.1667, 0.4887], ["Ga", 0.5, 0.5, 0.4887], ["Ga", 0.6667, 0.8333, 0.4887], ["Ga", 0.5, 0.0, 0.4887], ["Ga", 0.6667, 0.3333, 0.4887], ["Ga", 0.8333, 0.6667, 0.4887], ["Ga", 0.8333, 0.1667, 0.4887], ["N", 0.1667, 0.6667, 0.475], ["N", 0.3333, 1.0, 0.475], ["N", 0.1667, 0.1667, 0.475], ["N", 0.3333, 0.5, 0.475], ["N", 0.5, 0.8333, 0.475], ["N", 0.5, 0.3333, 0.475], ["N", 0.6667, 0.6667, 0.475], ["N", 0.8333, 1.0, 0.475], ["N", 0.6667, 0.1667, 0.475], ["N", 0.8333, 0.5, 0.475], ["N", 0.0, 0.8333, 0.475], ["N", 1.0, 0.3333, 0.475], ["Ga", 0.1667, 0.6667, 0.4332], ["Ga", 0.3333, 1.0, 0.4332], ["Ga", 0.1667, 0.1667, 0.4332], ["Ga", 0.3333, 0.5, 0.4332], ["Ga", 0.5, 0.8333, 0.4332], ["Ga", 0.5, 0.3333, 0.4332], ["Ga", 0.6667, 0.6667, 0.4332], ["Ga", 0.8333, 1.0, 0.4332], ["Ga", 0.6667, 0.1667, 0.4332], ["Ga", 0.8333, 0.5, 0.4332], ["Ga", 0.0, 0.8333, 0.4332], ["Ga", 1.0, 0.3333, 0.4332], ["N", 0.0, 0.5, 0.4195], ["N", 0.1667, 0.8333, 0.4195], ["N", 0.0, 0.0, 0.4195], ["N", 0.1667, 0.3333, 0.4195], ["N", 0.3333, 0.6667, 0.4195], ["N", 0.3333, 0.1667, 0.4195], ["N", 0.5, 0.5, 0.4195], ["N", 0.6667, 0.8333, 0.4195], ["N", 0.5, 0.0, 0.4195], ["N", 0.6667, 0.3333, 0.4195], ["N", 0.8333, 0.6667, 0.4195], ["N", 0.8333, 0.1667, 0.4195], ["Ga", 0.0, 0.5, 0.3777], ["Ga", 0.1667, 0.8333, 0.3777], ["Ga", 0.0, 0.0, 0.3777], ["Ga", 0.1667, 0.3333, 0.3777], ["Ga", 0.3333, 0.6667, 0.3777], ["Ga", 0.3333, 0.1667, 0.3777], ["Ga", 0.5, 0.5, 0.3777], ["Ga", 0.6667, 0.8333, 0.3777], ["Ga", 0.5, 0.0, 0.3777], ["Ga", 0.6667, 0.3333, 0.3777], ["Ga", 0.8333, 0.6667, 0.3777], ["Ga", 0.8333, 0.1667, 0.3777], ["N", 0.1667, 0.6667, 0.364], ["N", 0.3333, 1.0, 0.364], ["N", 0.1667, 0.1667, 0.364], ["N", 0.3333, 0.5, 0.364], ["N", 0.5, 0.8333, 0.364], ["N", 0.5, 0.3333, 0.364], ["N", 0.6667, 0.6667, 0.364], ["N", 0.8333, 1.0, 0.364], ["N", 0.6667, 0.1667, 0.364], ["N", 0.8333, 0.5, 0.364], ["N", 0.0, 0.8333, 0.364], ["N", 1.0, 0.3333, 0.364], ["H", 0.3333, 1.0, 0.3422], ["H", 0.1667, 0.1667, 0.3422], ["H", 0.3333, 0.5, 0.3422], ["H", 0.5, 0.8333, 0.3422], ["H", 0.6667, 0.6667, 0.3422], ["H", 0.6667, 0.1667, 0.3422], ["H", 0.8333, 0.5, 0.3422], ["H", 0.0, 0.8333, 0.3422], ["H", 1.0, 0.3333, 0.3422], ["Ga", 0.9986, 0.5039, 0.9998], ["Ga", 0.1698, 0.8344, 0.9995], ["Ga", 0.9964, 0.9928, 0.9985], ["Ga", 0.1646, 0.3362, 0.9958], ["Ga", 0.3297, 0.6646, 0.0008], ["Ga", 0.3308, 0.167, 0.0034], ["Ga", 0.4984, 0.4966, 0.0043], ["Ga", 0.6615, 0.8291, 0.0006], ["Ga", 0.4988, 0.9998, 0.0002], ["Ga", 0.6685, 0.3324, 0.0013], ["Ga", 0.8283, 0.6645, 0.001], ["Ga", 0.8363, 0.1658, 0.9988], ["N", 0.1648, 0.6675, 0.0143], ["N", 0.3324, 0.9998, 0.0148], ["N", 0.1595, 0.1675, 0.0119], ["N", 0.3278, 0.4956, 0.0137], ["N", 0.4965, 0.8324, 0.0136], ["N", 0.5011, 0.3298, 0.0152], ["N", 0.6652, 0.6663, 0.0157], ["N", 0.8318, 0.9962, 0.0128], ["N", 0.6696, 0.1645, 0.0132], ["N", 0.833, 0.5009, 0.0147], ["N", 0.0002, 0.8298, 0.0134], ["N", 0.0015, 0.3369, 0.0121], ["Ga", 0.166, 0.667, 0.0555], ["Ga", 0.333, 0.999, 0.0559], ["Ga", 0.1644, 0.1673, 0.0547], ["Ga", 0.331, 0.4988, 0.0554], ["Ga", 0.4995, 0.8333, 0.0554], ["Ga", 0.5009, 0.3327, 0.0565], ["Ga", 0.6675, 0.6674, 0.0564], ["Ga", 0.8333, 0.9995, 0.0548], ["Ga", 0.6674, 0.1661, 0.0551], ["Ga", 0.8339, 0.5007, 0.0558], ["Ga", 0.0004, 0.8328, 0.0551], ["Ga", 0.0009, 0.3343, 0.0545], ["N", 0.0, 0.5, 0.0692], ["N", 0.1667, 0.8333, 0.0692], ["N", 0.0, 0.0, 0.0692], ["N", 0.1667, 0.3333, 0.0692], ["N", 0.3333, 0.6667, 0.0692], ["N", 0.3333, 0.1667, 0.0692], ["N", 0.5, 0.5, 0.0692], ["N", 0.6667, 0.8333, 0.0692], ["N", 0.5, 0.0, 0.0692], ["N", 0.6667, 0.3333, 0.0692], ["N", 0.8333, 0.6667, 0.0692], ["N", 0.8333, 0.1667, 0.0692], ["Ga", 0.0, 0.5, 0.111], ["Ga", 0.1667, 0.8333, 0.111], ["Ga", 0.0, 0.0, 0.111], ["Ga", 0.1667, 0.3333, 0.111], ["Ga", 0.3333, 0.6667, 0.111], ["Ga", 0.3333, 0.1667, 0.111], ["Ga", 0.5, 0.5, 0.111], ["Ga", 0.6667, 0.8333, 0.111], ["Ga", 0.5, 0.0, 0.111], ["Ga", 0.6667, 0.3333, 0.111], ["Ga", 0.8333, 0.6667, 0.111], ["Ga", 0.8333, 0.1667, 0.111], ["N", 0.1667, 0.6667, 0.1247], ["N", 0.3333, 1.0, 0.1247], ["N", 0.1667, 0.1667, 0.1247], ["N", 0.3333, 0.5, 0.1247], ["N", 0.5, 0.8333, 0.1247], ["N", 0.5, 0.3333, 0.1247], ["N", 0.6667, 0.6667, 0.1247], ["N", 0.8333, 1.0, 0.1247], ["N", 0.6667, 0.1667, 0.1247], ["N", 0.8333, 0.5, 0.1247], ["N", 0.0, 0.8333, 0.1247], ["N", 1.0, 0.3333, 0.1247], ["Ga", 0.1667, 0.6667, 0.1665], ["Ga", 0.3333, 1.0, 0.1665], ["Ga", 0.1667, 0.1667, 0.1665], ["Ga", 0.3333, 0.5, 0.1665], ["Ga", 0.5, 0.8333, 0.1665], ["Ga", 0.5, 0.3333, 0.1665], ["Ga", 0.6667, 0.6667, 0.1665], ["Ga", 0.8333, 1.0, 0.1665], ["Ga", 0.6667, 0.1667, 0.1665], ["Ga", 0.8333, 0.5, 0.1665], ["Ga", 0.0, 0.8333, 0.1665], ["Ga", 1.0, 0.3333, 0.1665], ["N", 0.0, 0.5, 0.1802], ["N", 0.1667, 0.8333, 0.1802], ["N", 0.0, 0.0, 0.1802], ["N", 0.1667, 0.3333, 0.1802], ["N", 0.3333, 0.6667, 0.1802], ["N", 0.3333, 0.1667, 0.1802], ["N", 0.5, 0.5, 0.1802], ["N", 0.6667, 0.8333, 0.1802], ["N", 0.5, 0.0, 0.1802], ["N", 0.6667, 0.3333, 0.1802], ["N", 0.8333, 0.6667, 0.1802], ["N", 0.8333, 0.1667, 0.1802], ["Ga", 0.0, 0.5, 0.2221], ["Ga", 0.1667, 0.8333, 0.2221], ["Ga", 0.0, 0.0, 0.2221], ["Ga", 0.1667, 0.3333, 0.2221], ["Ga", 0.3333, 0.6667, 0.2221], ["Ga", 0.3333, 0.1667, 0.2221], ["Ga", 0.5, 0.5, 0.2221], ["Ga", 0.6667, 0.8333, 0.2221], ["Ga", 0.5, 0.0, 0.2221], ["Ga", 0.6667, 0.3333, 0.2221], ["Ga", 0.8333, 0.6667, 0.2221], ["Ga", 0.8333, 0.1667, 0.2221], ["N", 0.1667, 0.6667, 0.2357], ["N", 0.3333, 1.0, 0.2357], ["N", 0.1667, 0.1667, 0.2357], ["N", 0.3333, 0.5, 0.2357], ["N", 0.5, 0.8333, 0.2357], ["N", 0.5, 0.3333, 0.2357], ["N", 0.6667, 0.6667, 0.2357], ["N", 0.8333, 1.0, 0.2357], ["N", 0.6667, 0.1667, 0.2357], ["N", 0.8333, 0.5, 0.2357], ["N", 0.0, 0.8333, 0.2357], ["N", 1.0, 0.3333, 0.2357], ["H", 0.3333, 1.0, 0.2575], ["H", 0.1667, 0.1667, 0.2575], ["H", 0.3333, 0.5, 0.2575], ["H", 0.5, 0.8333, 0.2575], ["H", 0.6667, 0.6667, 0.2575], ["H", 0.6667, 0.1667, 0.2575], ["H", 0.8333, 0.5, 0.2575], ["H", 0.0, 0.8333, 0.2575], ["H", 1.0, 0.3333, 0.2575], ["O", 0.6313, 0.7858, 0.9626], ["O", 0.0336, 0.5073, 0.6383], ["Ta", 0.7058, 0.6806, 0.7845], ["O", 0.807, 0.5846, 0.7884], ["O", 0.1146, 0.027, 0.6726], ["Ta", 0.5204, 0.2026, 0.8408], ["Ga", 0.6424, 0.9207, 0.7616], ["O", 0.1227, 0.0777, 0.8434], ["O", 0.6067, 0.1083, 0.8162], ["O", 0.9649, 0.522, 0.8559], ["Ta", 0.9898, 0.2125, 0.9274], ["O", 0.6767, 0.5083, 0.6802], ["O", 0.4914, 0.488, 0.9657], ["O", 0.2647, 0.7509, 0.8533], ["Ta", 0.6594, 0.1733, 0.6645], ["Ta", 0.3679, 0.0554, 0.941], ["Ga", 0.9164, 0.106, 0.7477], ["Ga", 0.8241, 0.5023, 0.66], ["O", 0.4213, 0.5872, 0.8599], ["O", 0.0281, 0.0636, 0.7277], ["O", 0.3372, 0.6678, 0.6403], ["O", 0.8874, 0.1683, 0.9614], ["O", 0.3069, 0.5122, 0.7333], ["O", 0.3217, 0.156, 0.9644], ["O", 0.682, 0.0402, 0.683], ["O", 0.0621, 0.6029, 0.7992], ["Ga", 0.5142, 0.3627, 0.6597], ["O", 0.9313, 0.92, 0.6323], ["Ta", 0.9892, 0.8681, 0.9245], ["O", 0.0865, 0.3454, 0.6887], ["O", 0.3088, 0.0673, 0.7147], ["O", 0.5476, 0.2363, 0.7496], ["Ta", 0.9814, 0.8473, 0.6622], ["O", 0.7505, 0.9705, 0.7293], ["Ga", 0.4923, 0.6171, 0.7307], ["O", 0.8671, 0.659, 0.6374], ["O", 0.287, 0.6387, 0.9628], ["O", 0.4884, 0.0145, 0.9613], ["O", 0.6444, 0.8233, 0.6423], ["O", 0.5353, 0.2889, 0.8065], ["O", 0.1238, 0.283, 0.6388], ["Ga", 0.0835, 0.6962, 0.7159], ["O", 0.0219, 0.3332, 0.8968], ["Ta", 0.892, 0.8335, 0.8459], ["Ga", 0.4967, 0.6657, 0.6564], ["Ga", 0.289, 0.5233, 0.934], ["O", 0.3594, 0.0423, 0.8193], ["O", 0.0158, 0.2975, 0.7467], ["O", 0.1974, 0.9769, 0.9151], ["O", 0.7805, 0.7372, 0.7451], ["Ta", 0.1966, 0.0976, 0.8807], ["O", 0.83, 0.3304, 0.7847], ["O", 0.4585, 0.5796, 0.9176], ["O", 0.0013, 0.8897, 0.8818], ["Ta", 0.4299, 0.2546, 0.7215], ["O", 0.7458, 0.6667, 0.8558], ["O", 0.8059, 0.0574, 0.7813], ["O", 0.6666, 0.3538, 0.6372], ["O", 0.6879, 0.2593, 0.8634], ["Ga", 0.5452, 0.5452, 0.8464], ["O", 0.0454, 0.8128, 0.8291], ["O", 0.7958, 0.0956, 0.9087], ["O", 0.528, 0.3777, 0.86], ["O", 0.5402, 0.7165, 0.6955], ["Ga", 0.1821, 0.6704, 0.6553], ["Ta", 0.4812, 0.108, 0.7812], ["Ga", 0.4907, 0.3483, 0.899], ["Ta", 0.8848, 0.3459, 0.87], ["O", 0.8325, 0.3912, 0.9089], ["O", 0.2296, 0.6226, 0.9101], ["O", 0.7804, 0.8099, 0.9157], ["O", 0.3544, 0.2197, 0.6376], ["O", 0.5286, 0.8474, 0.8902], ["O", 0.1611, 0.3495, 0.9519], ["O", 0.5483, 0.2307, 0.6857], ["Ta", 0.7653, 0.6199, 0.7145], ["O", 0.8406, 0.3561, 0.6766], ["O", 0.7852, 0.6388, 0.9619], ["O", 0.8032, 0.9424, 0.8591], ["O", 0.9898, 0.9395, 0.9605], ["O", 0.077, 0.8327, 0.7337], ["O", 0.8273, 0.1995, 0.6367], ["Ta", 0.1265, 0.4435, 0.7228], ["O", 0.1481, 0.8119, 0.6422], ["O", 0.2974, 0.0046, 0.7698], ["O", 0.9484, 0.6691, 0.6875], ["O", 0.5592, 0.5618, 0.8076], ["Ga", 0.2166, 0.2136, 0.6624], ["O", 0.5629, 0.7274, 0.7639], ["Ta", 0.9179, 0.5116, 0.7737], ["O", 0.53, 0.0562, 0.6373], ["Ga", 0.3569, 0.6926, 0.8756], ["O", 0.3597, 0.1064, 0.869], ["O", 0.831, 0.5238, 0.735], ["O", 0.9011, 0.243, 0.8396], ["Ga", 0.7942, 0.1775, 0.8077], ["O", 0.8126, 0.8311, 0.8078], ["O", 0.2028, 0.8459, 0.9596], ["Ga", 0.9868, 0.3313, 0.6563], ["Ta", 0.6128, 0.6316, 0.942], ["O", 0.5674, 0.5004, 0.7286], ["O", 0.8273, 0.8136, 0.688], ["O", 0.0669, 0.562, 0.7427], ["Ga", 0.1769, 0.998, 0.8125], ["O", 0.9926, 0.5333, 0.9603], ["O", 0.3652, 0.3264, 0.687], ["O", 0.0402, 0.0862, 0.9132], ["O", 0.2965, 0.2801, 0.8961], ["Ga", 0.1022, 0.6754, 0.8355], ["Ta", 0.716, 0.9187, 0.894], ["Ga", 0.71, 0.8947, 0.6922], ["O", 0.0838, 0.0158, 0.7825], ["Ga", 0.1559, 0.6769, 0.9413], ["O", 0.5195, 0.9758, 0.7655], ["Ta", 0.8131, 0.4906, 0.9373], ["Ta", 0.159, 0.0261, 0.7447], ["O", 0.6525, 0.4979, 0.9172], ["O", 0.4883, 0.1989, 0.9177], ["O", 0.1808, 0.6357, 0.6938], ["O", 0.4934, 0.5104, 0.6399], ["O", 0.7053, 0.352, 0.963], ["O", 0.2965, 0.2412, 0.7468], ["O", 0.9788, 0.6925, 0.9232]]}, "definitions": "The barrier for holes is the channel's valence edge less the insulator's, and that for electrons is the insulator's conduction edge less the channel's. By our own rule, the glass's valence edge passes over one filled level for every 20 anions, which in oxides usually puts it 0.2 to 0.7 eV under the highest, and with nitrogen can put it further. Its conduction edge passes over up to as many empty levels that are spread over fewer than ten atoms.", "run_times": ["r²SCAN and HSE06 on the channel's crystal (4 atoms): 11 s on 16 vCPUs (Intel Xeon).", "melt, quench and vibrations of the glass with PET-MAD, 6 runs (108 atoms): 844 to 2,031 s each on 4 vCPUs (AMD EPYC, Intel Xeon).", "r²SCAN relaxation of the glass in the DFT code, 6 runs (108 atoms): 240 to 804 s each on 16 vCPUs (Intel Xeon).", "levels of the glass in the DFT code, once with HSE06 and twice with dielectric-dependent PBE0, 6 runs (108 atoms): 446 to 953 s each on 16 vCPUs (Intel Xeon).", "melt and quench of the insulator on the channel with PET-MAD, 10 runs (291 atoms): 740 to 1,385 s each on 16 vCPUs (AMD EPYC, Intel Xeon).", "r²SCAN relaxation of the stack in the DFT code, 10 runs (381 atoms): 376 to 1,028 s each on 16 vCPUs (AMD EPYC, Intel Xeon)."]}